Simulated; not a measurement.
{"material": "amorphous SiO₂/largely crystalline HfO₂ with an oxide layer of 75% Al and 25% Ba", "family": "dipole layers between amorphous silica and largely crystalline hafnia", "design": {"dopant": "Ba", "codopant": "Al", "share": 75}, "added_cations_1e14_per_cm2": {"Al": 5.44, "Ba": 1.81}, "method": "Learned potentials made this structure. NEP89 quenched the two films, and PET-MAD relaxed them, and then, with every mass set to 25 u, melted the middle of the stack at 5000 K, held it at 3200 K for 4.5 ps, cooled it to 1400 K in 9 ps and then to 100 K, and relaxed it. r²SCAN at 500 eV (PAW, Γ point, dipole correction) then relaxed it for up to 12 steps, towards 0.12 eV/Å. Atoms tagged 0 stayed where the potentials put them, and those tagged 2 moved as one body. The undoped stacks' and crystalline oxides' values were calculated beforehand in the DFT code, with the same PAW files. A threshold shift is the vacuum step of a blank, which is the same stack with a layer of HfO₂, less this stack's.", "check_against_measurements": "This method missed its check: for six elements, differences between mean shifts were 0.32 V off, where 0.25 was allowed and predicting no change gives 0.44. That supports a large change's direction, and not its size. The other quantities are unchecked. Measured with Al alone, in other stacks: +40 mV for each 10¹⁴/cm² (Suarez-Segovia et al., IEEE Electron Device Letters), and +0.12 V for 0.56 nm of its oxide (Zheng et al., IEEE Transactions on Electron Devices, 2022). No measured shift was compared for Ba.", "limits": "There is no silicon channel, gate metal or fixed charge, and the layer was put at the interface by hand. The potentials have no explicit long-range electrostatics. PET-MAD's energies favour large dipoles more than r²SCAN's do, so it probably exaggerates differences between layers. The slab's free faces can set its gap. The melt's height is fixed by an assumed volume for each oxide, which the added thickness mostly repeats.", "note": "This is one small glass. Its step scatters from glass to glass by 0.6 to 1.2 V, depending on the layer, so only the mean of many is a prediction. A state's shares are as the DFT code divides it among the atoms, and another division would give other shares.", "zero_of_the_shifts": "The blank only adds HfO₂ to HfO₂, which should shift nothing, yet its vacuum step lies 0.26 ± 0.05 V from that of the stack with no layer, for an unknown cause. So the zero of these shifts is unsure by about that much, and those from the blank were mostly more negative than the measured ones.", "threshold_shift_of_all_cells_V": {"mean": -0.43, "standard_error": 0.08, "cells": 127, "mean_from_the_stack_with_no_layer": -0.165}, "r2SCAN": {"vacuum_step_hafnia_less_silica_eV": -1.319, "slab_gap_eV": 4.338, "highest_filled_state_shares": {"O": 0.95, "Si": 0.0, "Hf": 0.04, "Al": 0.0, "Ba": 0.0}, "lowest_empty_state_shares": {"O": 0.4, "Si": 0.0, "Hf": 0.6, "Al": 0.0, "Ba": 0.0}, "threshold_shift_V": -0.68, "largest_force_left_eV_per_angstrom": 0.161, "dopants": {"Al": {"effective_coordination_number": 4.07, "oxygen_bond_angstrom": 1.774, "share_of_its_oxygens_on_Si": 0.26, "share_of_its_oxygens_on_Hf": 0.68}, "Ba": {"effective_coordination_number": 5.47, "oxygen_bond_angstrom": 2.754, "share_of_its_oxygens_on_Si": 0.45, "share_of_its_oxygens_on_Hf": 0.64}}, "Si_O_Si_bridges": 44, "oxygens_on_one_Si": 8, "O_O_bonds": 0}, "HSE06_on_that_structure": {"vacuum_step_hafnia_less_silica_eV": -1.433, "slab_gap_eV": 5.39}, "structure_from_the_learned_potentials": {"cell_angstrom": [10.5, 10.5, 29.0], "elements": "O O O O Si O O Si O O O Si O O Si O O Si O O O O O O O O O O Si O Si O Si O O Si O Si O O O O Si O Si O O Si O O Si Si Si O O Si O O O O O Si Si O Si Si O Si Si Si O O O O O O O O O O O Hf Hf O Hf Hf O O O O O O O O O O O O O Hf O Hf O Hf O O O Hf O O O O Hf O O O O O Hf O Hf O Hf Hf Hf Hf Hf Hf Hf Hf O O O Hf Hf O O Hf O O O Hf O Hf Al Al O Ba Al O O O O O Al Ba O O Al O O O Al", "tags": "1011110101001111001100110100100110001000100101010101011100000001010010011121111122212121112221212222221212111222111122121121111121221222222211121111111111111111111", "positions_angstrom": [[1.248, 1.829, 10.276], [8.316, 8.392, 5.672], [3.207, 7.003, 13.752], [0.988, 0.107, 12.218], [1.242, 1.676, 11.94], [0.545, 6.078, 12.632], [6.318, 6.711, 5.494], [4.749, 3.671, 10.557], [1.421, 1.264, 5.748], [6.815, 1.243, 10.07], [6.534, 1.057, 6.173], [5.37, 5.598, 6.185], [4.797, 9.891, 10.647], [4.162, 4.83, 9.608], [8.764, 8.59, 11.711], [2.552, 2.621, 16.497], [9.181, 1.003, 5.814], [1.27, 0.757, 9.045], [8.221, 9.684, 12.694], [7.918, 2.312, 12.062], [0.269, 9.429, 5.948], [5.67, 9.144, 5.98], [8.502, 7.108, 12.433], [3.739, 7.461, 9.519], [2.613, 5.385, 7.789], [8.913, 4.586, 12.903], [7.86, 4.992, 8.35], [8.038, 2.604, 7.53], [4.788, 7.135, 13.544], [3.978, 0.631, 5.948], [2.709, 4.539, 6.404], [9.535, 5.851, 10.493], [4.058, 8.369, 10.861], [3.137, 3.019, 6.702], [5.168, 0.045, 8.246], [8.206, 8.943, 8.573], [1.25, 9.789, 9.696], [0.126, 0.5, 6.331], [1.202, 4.577, 5.812], [2.591, 0.856, 8.118], [4.272, 3.992, 12.041], [9.595, 8.329, 7.994], [6.825, 8.054, 6.255], [4.988, 7.557, 11.939], [2.78, 1.459, 6.617], [4.42, 2.082, 10.067], [8.992, 4.563, 6.01], [9.547, 5.889, 12.136], [10.44, 6.802, 6.02], [6.372, 3.774, 10.456], [10.389, 5.257, 6.493], [1.184, 9.336, 11.252], [3.793, 6.082, 8.629], [10.38, 8.45, 11.459], [8.922, 3.414, 9.924], [7.565, 2.692, 10.506], [3.939, 5.173, 5.517], [8.042, 10.459, 8.007], [7.034, 8.044, 7.884], [0.086, 0.824, 7.944], [4.993, 6.322, 7.586], [9.786, 8.22, 6.379], [7.77, 4.099, 7.0], [8.137, 8.788, 10.175], [9.235, 4.966, 9.219], [5.274, 0.715, 9.721], [6.305, 4.276, 6.342], [5.329, 0.082, 6.623], [9.057, 2.969, 13.041], [7.97, 1.132, 6.895], [10.423, 5.112, 8.127], [2.613, 8.635, 11.544], [4.629, 2.027, 17.763], [9.8, 3.544, 19.922], [5.762, 7.172, 23.452], [10.169, 7.119, 19.9], [4.475, 7.342, 19.8], [7.343, 7.372, 19.948], [6.876, 3.456, 19.495], [7.322, 1.483, 17.391], [8.524, 1.92, 21.69], [1.804, 8.917, 23.078], [4.391, 0.169, 21.979], [5.567, 5.887, 14.257], [9.638, 3.671, 21.979], [6.061, 8.705, 19.322], [5.803, 5.415, 21.496], [3.93, 4.837, 16.597], [5.374, 8.429, 14.391], [5.973, 6.021, 18.007], [8.204, 7.167, 23.504], [2.952, 0.168, 23.503], [3.275, 5.419, 21.691], [2.194, 8.993, 18.712], [0.511, 7.17, 23.45], [2.294, 1.246, 18.917], [5.762, 3.668, 23.454], [0.554, 8.917, 21.493], [2.952, 3.668, 23.506], [1.804, 5.418, 23.078], [8.203, 0.168, 23.503], [7.056, 8.917, 23.08], [10.22, 8.841, 17.533], [1.804, 1.916, 23.079], [1.611, 6.046, 17.987], [0.552, 5.419, 21.492], [9.909, 0.104, 19.73], [0.407, 8.864, 19.431], [10.182, 4.115, 16.27], [3.275, 1.92, 21.69], [8.526, 8.918, 21.689], [8.524, 5.419, 21.688], [1.583, 7.911, 16.74], [4.702, 9.604, 17.791], [3.863, 4.096, 19.366], [7.331, 8.867, 17.524], [8.203, 3.67, 23.506], [5.802, 1.91, 21.496], [8.518, 2.994, 16.386], [0.552, 1.909, 21.494], [1.628, 4.461, 16.301], [7.228, 0.021, 19.543], [7.055, 1.916, 23.08], [4.0, 5.93, 18.346], [6.106, 1.723, 19.161], [0.121, 5.264, 19.205], [0.37, 1.974, 19.22], [7.172, 5.456, 19.466], [4.389, 3.67, 21.983], [8.475, 10.409, 17.984], [2.952, 7.168, 23.504], [5.803, 8.916, 21.496], [4.622, 0.218, 19.939], [9.641, 0.169, 21.977], [7.055, 5.418, 23.081], [3.275, 8.918, 21.689], [0.512, 3.67, 23.448], [4.39, 7.17, 21.98], [5.762, 0.169, 23.452], [0.511, 0.169, 23.45], [6.975, 4.226, 16.047], [4.236, 9.149, 15.894], [8.842, 5.428, 18.332], [9.641, 7.169, 21.977], [3.385, 10.318, 18.768], [4.149, 2.0, 16.006], [1.377, 3.627, 18.469], [7.946, 6.786, 15.971], [3.08, 2.835, 18.332], [0.02, 2.544, 12.545], [8.665, 2.397, 14.514], [2.578, 2.061, 12.714], [9.805, 1.609, 17.584], [4.647, 3.119, 14.686], [3.388, 3.413, 13.402], [6.23, 0.389, 13.161], [1.046, 6.472, 15.443], [2.295, 9.375, 15.702], [5.323, 4.612, 15.459], [2.212, 4.436, 14.284], [4.63, 0.506, 15.321], [3.537, 7.421, 16.899], [1.746, 6.11, 13.837]]}, "structure_after_r2SCAN": {"cell_angstrom": [10.5, 10.5, 29.0], "elements": "O O O O Si O O Si O O O Si O O Si O O Si O O O O O O O O O O Si O Si O Si O O Si O Si O O O O Si O Si O O Si O O Si Si Si O O Si O O O O O Si Si O Si Si O Si Si Si O O O O O O O O O O O Hf Hf O Hf Hf O O O O O O O O O O O O O Hf O Hf O Hf O O O Hf O O O O Hf O O O O O Hf O Hf O Hf Hf Hf Hf Hf Hf Hf Hf O O O Hf Hf O O Hf O O O Hf O Hf Al Al O Ba Al O O O O O Al Ba O O Al O O O Al", "tags": "1011110101001111001100110100100110001000100101010101011100000001010010011121111122212121112221212222221212111222111122121121111121221222222211121111111111111111111", "positions_angstrom": [[1.185, 1.846, 10.248], [8.316, 8.392, 5.672], [3.206, 7.239, 13.705], [1.014, 0.144, 12.208], [1.216, 1.713, 11.903], [0.662, 6.168, 12.3], [6.318, 6.711, 5.494], [4.828, 3.666, 10.459], [1.421, 1.264, 5.748], [6.864, 1.237, 10.124], [6.534, 1.057, 6.173], [5.37, 5.598, 6.185], [4.827, 9.892, 10.628], [4.19, 4.83, 9.569], [8.774, 8.68, 11.701], [2.31, 2.575, 16.08], [9.181, 1.003, 5.814], [1.27, 0.757, 9.045], [8.244, 9.785, 12.674], [7.94, 2.455, 12.087], [0.269, 9.429, 5.948], [5.67, 9.144, 5.98], [8.571, 7.208, 12.475], [3.685, 7.492, 9.45], [2.613, 5.385, 7.789], [9.032, 4.724, 12.873], [7.86, 4.992, 8.35], [8.038, 2.604, 7.53], [4.79, 7.134, 13.366], [3.978, 0.631, 5.948], [2.709, 4.539, 6.404], [9.392, 5.957, 10.428], [4.053, 8.391, 10.775], [3.137, 3.019, 6.702], [5.168, 0.045, 8.246], [8.206, 8.943, 8.573], [1.288, 9.794, 9.686], [0.126, 0.5, 6.331], [1.202, 4.577, 5.812], [2.591, 0.856, 8.118], [4.407, 4.006, 11.944], [9.595, 8.329, 7.994], [6.825, 8.054, 6.255], [4.97, 7.464, 11.765], [2.78, 1.459, 6.617], [4.475, 2.086, 10.003], [8.992, 4.563, 6.01], [9.6, 6.006, 12.042], [10.44, 6.802, 6.02], [6.439, 3.777, 10.323], [10.389, 5.257, 6.493], [1.21, 9.376, 11.244], [3.793, 6.082, 8.629], [10.379, 8.531, 11.426], [8.99, 3.421, 9.922], [7.624, 2.711, 10.497], [3.939, 5.173, 5.517], [8.042, 10.459, 8.007], [7.034, 8.044, 7.884], [0.086, 0.824, 7.944], [4.993, 6.322, 7.586], [9.786, 8.22, 6.379], [7.77, 4.099, 7.0], [8.122, 8.816, 10.177], [9.235, 4.966, 9.219], [5.325, 0.71, 9.715], [6.305, 4.276, 6.342], [5.329, 0.082, 6.623], [9.093, 3.111, 13.064], [7.97, 1.132, 6.895], [10.423, 5.112, 8.127], [2.639, 8.672, 11.52], [4.465, 2.033, 17.315], [9.629, 3.579, 19.397], [5.572, 7.223, 22.953], [9.906, 7.102, 19.354], [4.283, 7.417, 19.351], [7.106, 7.441, 19.397], [6.889, 3.483, 18.91], [7.134, 1.568, 16.95], [8.334, 1.972, 21.191], [1.614, 8.969, 22.579], [4.2, 0.22, 21.48], [5.401, 5.824, 14.08], [9.448, 3.722, 21.48], [5.87, 8.844, 18.815], [5.612, 5.467, 20.997], [3.655, 4.749, 16.412], [5.481, 8.388, 14.185], [5.609, 6.064, 17.502], [8.013, 7.218, 23.006], [2.762, 0.22, 23.004], [3.085, 5.47, 21.192], [1.941, 8.987, 18.287], [0.321, 7.222, 22.951], [2.167, 1.238, 18.483], [5.572, 3.719, 22.955], [0.364, 8.968, 20.994], [2.762, 3.719, 23.007], [1.613, 5.469, 22.579], [8.013, 0.219, 23.004], [6.866, 8.969, 22.581], [9.993, 8.857, 17.047], [1.614, 1.968, 22.58], [1.485, 6.101, 17.631], [0.362, 5.47, 20.993], [9.724, 0.144, 19.265], [0.134, 8.868, 18.963], [10.13, 4.347, 16.462], [3.085, 1.971, 21.191], [8.336, 8.969, 21.19], [8.333, 5.471, 21.189], [1.324, 7.941, 16.347], [4.436, 9.59, 17.284], [3.935, 3.958, 19.126], [7.116, 9.017, 17.058], [8.013, 3.721, 23.007], [5.612, 1.962, 20.998], [8.324, 3.278, 16.458], [0.362, 1.961, 20.995], [1.578, 4.468, 15.973], [7.05, 0.124, 19.099], [6.865, 1.968, 22.582], [3.654, 6.032, 18.036], [5.92, 1.829, 18.743], [-0.201, 5.25, 18.519], [0.282, 2.017, 18.803], [6.774, 5.538, 18.993], [4.199, 3.721, 21.484], [8.296, 10.532, 17.53], [2.762, 7.219, 23.005], [5.613, 8.968, 20.997], [4.454, 0.19, 19.438], [9.45, 0.221, 21.478], [6.865, 5.47, 22.582], [3.085, 8.97, 21.19], [0.322, 3.722, 22.949], [4.2, 7.222, 21.481], [5.572, 0.221, 22.953], [0.321, 0.22, 22.951], [6.791, 4.306, 15.833], [3.972, 9.062, 15.408], [8.413, 5.433, 17.829], [9.45, 7.22, 21.478], [3.17, 10.278, 18.319], [3.888, 1.913, 15.628], [1.396, 3.675, 18.213], [7.693, 6.96, 15.509], [3.0, 2.855, 18.005], [0.024, 2.581, 12.561], [8.716, 2.696, 14.571], [2.595, 2.119, 12.569], [9.655, 1.68, 17.217], [4.568, 3.116, 14.518], [3.406, 3.476, 13.204], [6.303, 0.59, 13.19], [0.877, 6.45, 15.084], [2.022, 9.336, 15.252], [5.148, 4.613, 15.357], [2.25, 4.568, 13.98], [4.319, 0.442, 14.873], [3.312, 7.41, 16.527], [1.779, 6.233, 13.578]]}, "run_times": ["melt and quench of 2 cells with the learned potential PET-MAD, 64 runs (163 atoms): 2,420 to 5,878 s each on 4 vCPUs (AMD EPYC, Intel Xeon).", "r²SCAN relaxation, 127 runs (163 atoms): 106 to 1,000 s each on 16 vCPUs (AMD EPYC, Intel Xeon).", "HSE06 single point, 4 runs (163 atoms): 404 to 1,352 s each on 16 vCPUs (AMD EPYC, Intel Xeon)."]}